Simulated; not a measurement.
{"material": "amorphous Si₀.₉Hf₀.₁O₂ on monolayer MoTe₂", "family": "amorphous insulators on monolayer channels", "design": {"channel": "MoTe2", "host": "Si", "guest": "Hf", "share": 0.1, "nitrogen": 0}, "what": "one periodic stack of amorphous Si₀.₉Hf₀.₁O₂ and monolayer MoTe₂, with two interfaces", "formula": "Hf5Mo12H8O108Si47Te24", "method": "A stack is periodic, with one perfect trigonal prismatic sheet of 12 formula units between the two faces of a film of the insulator. The film was melted and quenched alone by the learned potential PET-MAD, with every mass set to 25 u, and four hydrogens on each face, which extra anions balance (two H₂O in an oxide). Restraints kept it within 21 Å, the anions apart, and each hydrogen on an anion near its face. That potential, with D3's dispersion, laid the sheet on the film and set the stack's height. Then r²SCAN+rVV10 relaxed its atoms for up to about eight steps at Γ, and r²SCAN at one other k-point lined up the sheet and the film's middle by the potentials at their atoms. The insulator's edges are medians over 6 cells of the glass alone, which PET-MAD quenched and r²SCAN relaxed. They are from PBE0 with 1/ε∞ of exact exchange, in one snapshot of PET-MAD's zero-point and 300 K vibrations. The sheet is cut from the 2H crystal, as r²SCAN+rVV10 relaxes that. Its edges are the free sheet's in HSE06, each moved as spin–orbit coupling moves r²SCAN's. The code is our DFT code, but for the crystal, the spin–orbit shifts and the glass's ε∞, which are VASP's.", "check_against_measurements": {"summary": "This method failed its check, against 20 barriers for holes by photoemission on MoS₂ and WS₂ of one or more layers. A change of insulator was 1.31 eV off (root mean square), where 0.5 was allowed and predicting no change gives 1.28. The values were 1.0 eV off, and the worst, one each of TiO₂ and ZnO, 2.5 eV. Three changes of channel on silica were 0.95 eV off, against 0.57. Six conduction edges by internal photoemission were from 0.4 eV too low to 1.4 eV too high. These figures are from before hydrogen was tethered to the anions in the melt. The channel's gap, which the barrier for electrons subtracts, is unchecked, as are the density, the permittivity and the bonds.", "properties": {}}, "caveats": ["The barriers rest on the dipoles of the film's faces, which the potential and the assumed amount of hydrogen set, and the standard errors leave that out. The potential feels no long-range field, and nothing keeps a film unpolarised. So a stack's barriers are for the film's middle, between faces whose own can differ by 2 eV. An insulator that is grown on a sheet may meet it quite differently, and its screening of the sheet's gap isn't included.", "A stack has a gap if r²SCAN gives it over 0.3 eV at its one k-point. The others are averaged in, and the mean is unsound if they are the majority.", "By our own rule, a cell is partly crystallised if its cations' strongest Bragg peak is over half a perfect crystal's. Glassy ones have 0.15 to 0.4 of it, and some lie between.", "The hybrid's gaps of these glasses can miss those of real films by about 2 eV either way. Silica's is 9.9 eV against a measured 8.9 (Afanas'ev and Stesmans, 2000).", "The quick quench leaves defects in some films, such as molecules of water, or silicon with under four anions."], "against_photoemission": "This very pair wasn't compared. In the check's SiO₂ on multilayer MoTe₂, the insulator's conduction edge over the channel's valence edge is 0.28 eV below one group's measured value. This design may miss by another amount.", "this_stack": {"electron_barrier_ev": 3.007, "hole_barrier_ev": 4.752, "r2scan_gap_at_one_k_point_ev": 1.526}, "mean_of_all_stacks": {"electron_barrier_ev": 2.294, "hole_barrier_ev": 5.465, "percent_with_a_gap": 100.0}, "partly_crystallised": false, "strongest_bragg_peak_of_the_cations": 0.166, "closest_pair_across_without_hydrogen": {"atoms": "Te–O", "angstrom": 3.1}, "hydrogens_on_no_anion": 0, "quench_ps": 13.8, "structure_from_learned_potential": {"lattice_angstrom": [[12.271, 0.0, 0.0], [-6.135, 10.627, 0.0], [0.0, 0.0, 27.851]], "sites_fractional": [["Mo", 0.1635, 0.6803, 0.0597], ["Te", 0.8314, 0.3468, 0.9965], ["Te", 0.8321, 0.3458, 0.1254], ["Mo", 0.3304, 0.0126, 0.0605], ["Te", 0.9962, 0.6789, 0.9958], ["Te", 0.9983, 0.6807, 0.1253], ["Mo", 0.1655, 0.1791, 0.0606], ["Te", 0.8298, 0.8447, 0.996], ["Te", 0.8316, 0.8464, 0.1255], ["Mo", 0.3307, 0.513, 0.0609], ["Te", 0.9993, 0.1782, 0.9966], ["Te", 0.9968, 0.1773, 0.1242], ["Mo", 0.4967, 0.8467, 0.0614], ["Te", 0.1647, 0.5124, 0.9957], ["Te", 0.1638, 0.5152, 0.1238], ["Mo", 0.498, 0.3471, 0.061], ["Te", 0.1641, 0.0124, 0.9958], ["Te", 0.1644, 0.0123, 0.1253], ["Mo", 0.6644, 0.6794, 0.0614], ["Te", 0.3317, 0.3467, 0.996], ["Te", 0.3305, 0.3461, 0.1251], ["Mo", 0.8303, 0.0116, 0.0605], ["Te", 0.4975, 0.6812, 0.9975], ["Te", 0.4973, 0.6794, 0.1258], ["Mo", 0.6647, 0.18, 0.0608], ["Te", 0.3316, 0.8466, 0.9959], ["Te", 0.328, 0.8449, 0.1246], ["Mo", 0.8318, 0.5133, 0.0615], ["Te", 0.4978, 0.18, 0.9964], ["Te", 0.4975, 0.18, 0.1248], ["Mo", 0.9975, 0.8461, 0.0606], ["Te", 0.6656, 0.5129, 0.9973], ["Te", 0.6648, 0.5131, 0.1259], ["Mo", 0.9979, 0.3457, 0.0603], ["Te", 0.6631, 0.012, 0.9965], ["Te", 0.6646, 0.0134, 0.1254], ["O", 0.8158, 0.069, 0.5228], ["Si", 0.5665, 0.2831, 0.3308], ["O", 0.7833, 0.3671, 0.6455], ["O", 0.6, 0.2578, 0.4804], ["Si", 0.4849, 0.8658, 0.3546], ["O", 0.794, 0.643, 0.7871], ["O", 0.6115, 0.3079, 0.3855], ["O", 0.2621, 0.2336, 0.4525], ["O", 0.7687, 0.4734, 0.4457], ["O", 0.6721, 0.4872, 0.844], ["Si", 0.5604, 0.7103, 0.5615], ["O", 0.049, 0.0333, 0.6344], ["O", 0.3674, 0.5848, 0.4276], ["Si", 0.7246, 0.5783, 0.5574], ["Si", 0.237, 0.4115, 0.2567], ["O", 0.5121, 0.3951, 0.4451], ["O", 0.5683, 0.4559, 0.7547], ["Hf", 0.8092, 0.2369, 0.6773], ["O", 0.563, 0.2031, 0.5732], ["O", 0.4055, 0.7173, 0.3336], ["O", 0.1164, 0.2547, 0.5914], ["O", 0.1795, 0.2825, 0.7987], ["Si", 0.0848, 0.9889, 0.7408], ["O", 0.4972, 0.8015, 0.6903], ["O", 0.3461, 0.3761, 0.2558], ["Si", 0.3224, 0.184, 0.6768], ["O", 0.9258, 0.9486, 0.4854], ["O", 0.2728, 0.6801, 0.8131], ["O", 0.5021, 0.8794, 0.797], ["O", 0.7814, 0.1464, 0.3551], ["O", 0.6305, 0.9067, 0.3645], ["O", 0.3464, 0.4723, 0.8611], ["Si", 0.8055, 0.261, 0.3209], ["O", 0.809, 0.6465, 0.5091], ["Si", 0.5621, 0.0747, 0.5828], ["Si", 0.9771, 0.744, 0.6876], ["Si", 0.2807, 0.0578, 0.338], ["O", 0.1739, 0.7279, 0.5532], ["Si", 0.8338, 0.9769, 0.7115], ["O", 0.9742, 0.0203, 0.7296], ["O", 0.853, 0.3366, 0.7361], ["O", 0.4177, 0.0064, 0.2266], ["Si", 0.4026, 0.7884, 0.8365], ["O", 0.3035, 0.566, 0.2601], ["Si", 0.8726, 0.6116, 0.4651], ["Si", 0.7795, 0.0183, 0.3726], ["Si", 0.5255, 0.451, 0.6989], ["Si", 0.9126, 0.9097, 0.6282], ["O", 0.0964, 0.3408, 0.8769], ["O", 0.0625, 0.849, 0.515], ["O", 0.167, 0.6878, 0.7316], ["O", 0.3972, 0.8714, 0.397], ["O", 0.0709, 0.4477, 0.5786], ["O", 0.8807, 0.2487, 0.273], ["O", 0.3679, 0.4455, 0.4997], ["O", 0.2849, 0.7706, 0.2646], ["Si", 0.2889, 0.6633, 0.2953], ["O", 0.842, 0.7126, 0.2367], ["O", 0.8969, 0.2747, 0.8197], ["Hf", 0.3881, 0.6214, 0.6718], ["Si", 0.625, 0.3616, 0.4395], ["O", 0.9044, 0.6963, 0.4157], ["O", 0.2792, 0.1838, 0.6216], ["O", 0.2431, 0.8462, 0.4687], ["O", 0.115, 0.3556, 0.2193], ["O", 0.1196, 0.0273, 0.7979], ["O", 0.9122, 0.3974, 0.3449], ["O", 0.4619, 0.7193, 0.8693], ["O", 0.286, 0.0104, 0.3923], ["Si", 0.6942, 0.9994, 0.5565], ["O", 0.0775, 0.4773, 0.7797], ["Si", 0.2706, 0.8778, 0.413], ["O", 0.4519, 0.9909, 0.6194], ["O", 0.0634, 0.0753, 0.4068], ["O", 0.4092, 0.2567, 0.523], ["Si", 0.3637, 0.9237, 0.2746], ["Si", 0.8257, 0.5672, 0.8292], ["Si", 0.8913, 0.0582, 0.4775], ["O", 0.0328, 0.8392, 0.7346], ["O", 0.9716, 0.6342, 0.3299], ["O", 0.1439, 0.7736, 0.3853], ["O", 0.897, 0.7926, 0.6584], ["Hf", 0.2292, 0.6108, 0.5778], ["O", 0.4207, 0.1729, 0.3262], ["O", 0.7017, 0.0938, 0.6027], ["Hf", 0.597, 0.9247, 0.736], ["O", 0.9782, 0.2902, 0.6538], ["O", 0.6335, 0.449, 0.6667], ["O", 0.3872, 0.326, 0.696], ["O", 0.2693, 0.7022, 0.6452], ["O", 0.6593, 0.8594, 0.5698], ["Si", 0.5522, 0.286, 0.5317], ["O", 0.8078, 0.5749, 0.6016], ["Si", 0.9571, 0.2263, 0.8594], ["Si", 0.0036, 0.9339, 0.5297], ["O", 0.5209, 0.6898, 0.5044], ["O", 0.1343, 0.3655, 0.3025], ["O", 0.4806, 0.9493, 0.3097], ["Si", 0.4704, 0.4561, 0.2931], ["O", 0.8576, 0.1765, 0.9042], ["O", 0.4339, 0.6623, 0.5935], ["O", 0.5844, 0.0706, 0.7006], ["O", 0.0098, 0.6333, 0.4806], ["O", 0.7914, 0.0826, 0.7173], ["O", 0.2096, 0.0832, 0.7111], ["O", 0.5651, 0.5908, 0.9056], ["O", 0.3984, 0.4664, 0.3401], ["O", 0.2105, 0.2073, 0.8724], ["Si", 0.6411, 0.5527, 0.7965], ["O", 0.2747, 0.5954, 0.5107], ["O", 0.8173, 0.9467, 0.6533], ["Si", 0.3831, 0.5816, 0.4863], ["Si", 0.4826, 0.6015, 0.8619], ["O", 0.432, 0.1489, 0.6772], ["O", 0.8814, 0.5928, 0.6915], ["O", 0.1684, 0.5846, 0.3348], ["O", 0.3726, 0.8683, 0.876], ["Si", 0.0128, 0.531, 0.3202], ["Si", 0.1281, 0.2101, 0.4344], ["Si", 0.0233, 0.3564, 0.2628], ["Si", 0.3878, 0.334, 0.4807], ["Si", 0.2058, 0.6024, 0.764], ["Si", 0.0028, 0.7426, 0.3722], ["O", 0.1192, 0.0709, 0.5458], ["O", 0.8061, 0.0265, 0.429], ["Si", 0.1168, 0.141, 0.8247], ["Si", 0.0958, 0.3628, 0.6171], ["O", 0.9164, 0.6579, 0.8716], ["O", 0.1563, 0.3305, 0.4012], ["O", 0.6396, 0.6393, 0.5723], ["O", 0.5605, 0.6174, 0.813], ["Si", 0.0239, 0.0056, 0.356], ["Si", 0.7778, 0.4944, 0.6519], ["O", 0.8775, 0.4776, 0.8125], ["Si", 0.2211, 0.7689, 0.6825], ["Si", 0.1247, 0.7614, 0.5061], ["O", 0.9949, 0.8611, 0.3503], ["O", 0.5685, 0.0, 0.5353], ["O", 0.634, 0.4328, 0.5425], ["Si", 0.1442, 0.1411, 0.5976], ["O", 0.6764, 0.26, 0.3061], ["O", 0.8987, 0.8737, 0.5721], ["Si", 0.9273, 0.3936, 0.7849], ["O", 0.7233, 0.8663, 0.7424], ["O", 0.9754, 0.1091, 0.841], ["O", 0.5605, 0.3979, 0.3035], ["Hf", 0.2722, 0.4896, 0.3739], ["Si", 0.2208, 0.3427, 0.8536], ["O", 0.5653, 0.5894, 0.2671], ["O", 0.233, 0.4723, 0.6367], ["O", 0.0214, 0.1925, 0.4725], ["Si", 0.4497, 0.0285, 0.6755], ["O", 0.5119, 0.5688, 0.6842], ["O", 0.2609, 0.9497, 0.2993], ["O", 0.1032, 0.7732, 0.6584], ["O", 0.023, 0.4908, 0.2645], ["O", 0.8899, 0.0034, 0.3431], ["O", 0.2989, 0.5722, 0.7348], ["O", 0.1631, 0.0833, 0.3279], ["O", 0.3311, 0.9081, 0.6996], ["H", 0.894, 0.7391, 0.2649], ["H", 0.4969, 0.0204, 0.2142], ["H", 0.7569, 0.6718, 0.2486], ["H", 0.5267, 0.6267, 0.2483], ["H", 0.6109, 0.5493, 0.8947], ["H", 0.9145, 0.7347, 0.8757], ["H", 0.7803, 0.1744, 0.8965], ["H", 0.3273, 0.9076, 0.8639]]}, "structure_after_r2scan": {"lattice_angstrom": [[12.271, 0.0, 0.0], [-6.135, 10.627, 0.0], [0.0, 0.0, 27.851]], "sites_fractional": [["Mo", 0.165, 0.6971, 0.0625], ["Te", 0.8325, 0.3635, 0.9987], ["Te", 0.8335, 0.3617, 0.1287], ["Mo", 0.3305, 0.0283, 0.0636], ["Te", 0.9969, 0.6965, 0.9992], ["Te", 0.9994, 0.6976, 0.128], ["Mo", 0.1669, 0.1952, 0.0638], ["Te", 0.8311, 0.8613, 0.9981], ["Te", 0.8311, 0.862, 0.1282], ["Mo", 0.3308, 0.5294, 0.0631], ["Te", 0.0001, 0.1942, 0.9996], ["Te", 0.9959, 0.1925, 0.1264], ["Mo", 0.4971, 0.8637, 0.0639], ["Te", 0.1652, 0.5296, 0.9978], ["Te", 0.1647, 0.532, 0.1266], ["Mo", 0.4984, 0.3642, 0.0635], ["Te", 0.1652, 0.029, 0.9986], ["Te", 0.1657, 0.0292, 0.1288], ["Mo", 0.666, 0.6958, 0.0635], ["Te", 0.3317, 0.3629, 0.9986], ["Te", 0.3316, 0.3637, 0.1278], ["Mo", 0.8288, 0.0259, 0.0629], ["Te", 0.4982, 0.6981, 0.9997], ["Te", 0.4983, 0.6958, 0.1278], ["Mo", 0.6667, 0.1972, 0.0635], ["Te", 0.332, 0.8637, 0.9983], ["Te", 0.3292, 0.8609, 0.1275], ["Mo", 0.8322, 0.5283, 0.0644], ["Te", 0.4983, 0.1963, 0.9993], ["Te", 0.4989, 0.197, 0.1273], ["Mo", 0.9983, 0.8642, 0.0637], ["Te", 0.6673, 0.5288, 0.9998], ["Te", 0.665, 0.5293, 0.1286], ["Mo", 0.9988, 0.3629, 0.063], ["Te", 0.6629, 0.0286, 0.9988], ["Te", 0.6641, 0.0299, 0.1282], ["O", 0.8172, 0.068, 0.5229], ["Si", 0.5678, 0.2783, 0.3313], ["O", 0.784, 0.3663, 0.6438], ["O", 0.5986, 0.254, 0.4807], ["Si", 0.4873, 0.8658, 0.3548], ["O", 0.7982, 0.6491, 0.787], ["O", 0.6147, 0.3037, 0.386], ["O", 0.2656, 0.2381, 0.4512], ["O", 0.7717, 0.4685, 0.4463], ["O", 0.6758, 0.4886, 0.8423], ["Si", 0.5595, 0.7088, 0.5597], ["O", 0.0514, 0.0273, 0.6333], ["O", 0.3649, 0.5845, 0.4259], ["Si", 0.7248, 0.5763, 0.5567], ["Si", 0.2396, 0.412, 0.2561], ["O", 0.5168, 0.3956, 0.445], ["O", 0.5765, 0.4613, 0.7529], ["Hf", 0.8088, 0.2368, 0.6772], ["O", 0.5585, 0.1978, 0.5729], ["O", 0.4071, 0.7178, 0.3335], ["O", 0.1107, 0.2485, 0.5911], ["O", 0.1782, 0.2803, 0.797], ["Si", 0.0838, 0.9881, 0.7401], ["O", 0.4977, 0.8002, 0.6871], ["O", 0.3468, 0.3738, 0.2564], ["Si", 0.3229, 0.1828, 0.6766], ["O", 0.9277, 0.9492, 0.485], ["O", 0.2677, 0.6772, 0.8114], ["O", 0.4984, 0.8712, 0.7935], ["O", 0.7872, 0.1486, 0.3539], ["O", 0.6336, 0.9084, 0.365], ["O", 0.3468, 0.4697, 0.8583], ["Si", 0.8081, 0.2618, 0.3191], ["O", 0.8088, 0.6434, 0.5083], ["Si", 0.5606, 0.0708, 0.582], ["Si", 0.9752, 0.7421, 0.6871], ["Si", 0.2817, 0.0541, 0.3401], ["O", 0.1729, 0.7261, 0.5542], ["Si", 0.8338, 0.9761, 0.7092], ["O", 0.9742, 0.0199, 0.7271], ["O", 0.8497, 0.3336, 0.7358], ["O", 0.4161, 0.0183, 0.2304], ["Si", 0.3991, 0.7854, 0.8343], ["O", 0.3076, 0.5661, 0.2607], ["Si", 0.8742, 0.6079, 0.465], ["Si", 0.7827, 0.0204, 0.3724], ["Si", 0.5278, 0.4508, 0.6981], ["Si", 0.913, 0.9069, 0.6272], ["O", 0.0965, 0.3423, 0.8749], ["O", 0.0637, 0.8479, 0.5131], ["O", 0.1616, 0.6822, 0.7297], ["O", 0.3997, 0.8706, 0.3976], ["O", 0.0699, 0.444, 0.5769], ["O", 0.8832, 0.2498, 0.2714], ["O", 0.372, 0.449, 0.4985], ["O", 0.2913, 0.7735, 0.2631], ["Si", 0.2926, 0.6656, 0.2941], ["O", 0.8093, 0.5435, 0.2555], ["O", 0.8937, 0.2767, 0.8204], ["Hf", 0.3878, 0.6198, 0.6707], ["Si", 0.6274, 0.3585, 0.4395], ["O", 0.906, 0.6921, 0.4159], ["O", 0.2796, 0.187, 0.6217], ["O", 0.2466, 0.8426, 0.4701], ["O", 0.1188, 0.3571, 0.2187], ["O", 0.1152, 0.0252, 0.797], ["O", 0.9131, 0.3994, 0.3427], ["O", 0.4583, 0.7169, 0.867], ["O", 0.2856, 0.0081, 0.395], ["Si", 0.6948, 0.9978, 0.5561], ["O", 0.0766, 0.4708, 0.7768], ["Si", 0.2734, 0.8758, 0.4143], ["O", 0.4503, 0.9847, 0.6182], ["O", 0.0649, 0.0779, 0.4077], ["O", 0.4099, 0.2589, 0.5227], ["Si", 0.3657, 0.9255, 0.2754], ["Si", 0.8293, 0.5708, 0.8285], ["Si", 0.8943, 0.0598, 0.4773], ["O", 0.0334, 0.8386, 0.7334], ["O", 0.9793, 0.6392, 0.3298], ["O", 0.1459, 0.7708, 0.3875], ["O", 0.8934, 0.7899, 0.6584], ["Hf", 0.2285, 0.6072, 0.5769], ["O", 0.423, 0.1656, 0.3282], ["O", 0.7006, 0.0916, 0.6021], ["Hf", 0.5959, 0.9208, 0.7339], ["O", 0.9774, 0.2904, 0.6534], ["O", 0.6325, 0.4465, 0.6644], ["O", 0.3909, 0.3237, 0.6969], ["O", 0.2668, 0.6984, 0.6441], ["O", 0.6595, 0.8574, 0.5689], ["Si", 0.5513, 0.2836, 0.5317], ["O", 0.8094, 0.5762, 0.6009], ["Si", 0.9556, 0.2275, 0.8594], ["Si", 0.0054, 0.9328, 0.5289], ["O", 0.5205, 0.6922, 0.5026], ["O", 0.136, 0.3667, 0.302], ["O", 0.4828, 0.9497, 0.3103], ["Si", 0.4695, 0.4523, 0.2936], ["O", 0.8596, 0.1781, 0.9049], ["O", 0.4326, 0.6601, 0.5916], ["O", 0.5817, 0.0667, 0.6993], ["O", 0.0113, 0.6304, 0.4814], ["O", 0.7908, 0.0812, 0.7151], ["O", 0.2098, 0.0826, 0.7107], ["O", 0.5609, 0.5925, 0.9059], ["O", 0.3983, 0.4661, 0.3403], ["O", 0.2066, 0.2054, 0.8712], ["Si", 0.6454, 0.5564, 0.7959], ["O", 0.2735, 0.5945, 0.5094], ["O", 0.8196, 0.9489, 0.6506], ["Si", 0.3828, 0.583, 0.4843], ["Si", 0.4815, 0.6004, 0.8607], ["O", 0.4293, 0.1435, 0.6747], ["O", 0.8799, 0.5905, 0.6908], ["O", 0.1701, 0.5861, 0.3332], ["O", 0.3727, 0.8701, 0.8723], ["Si", 0.0135, 0.5329, 0.3177], ["Si", 0.1302, 0.2136, 0.4343], ["Si", 0.0256, 0.3582, 0.2612], ["Si", 0.3912, 0.3369, 0.4797], ["Si", 0.203, 0.5991, 0.7626], ["Si", 0.0067, 0.7426, 0.3728], ["O", 0.1211, 0.0695, 0.5452], ["O", 0.8095, 0.0302, 0.4291], ["Si", 0.1131, 0.1397, 0.8237], ["Si", 0.0939, 0.3598, 0.6162], ["O", 0.9206, 0.6566, 0.8714], ["O", 0.1556, 0.3319, 0.4005], ["O", 0.6372, 0.6359, 0.5699], ["O", 0.5616, 0.6174, 0.8122], ["Si", 0.0269, 0.0063, 0.3572], ["Si", 0.7777, 0.4931, 0.6508], ["O", 0.8833, 0.4848, 0.8095], ["Si", 0.217, 0.7645, 0.6811], ["Si", 0.126, 0.7593, 0.5065], ["O", 0.9997, 0.8631, 0.3533], ["O", 0.5691, 0.9978, 0.5343], ["O", 0.6362, 0.4298, 0.543], ["Si", 0.1441, 0.1386, 0.5973], ["O", 0.6758, 0.2554, 0.3057], ["O", 0.9003, 0.87, 0.5711], ["Si", 0.9266, 0.3932, 0.7844], ["O", 0.7231, 0.8637, 0.7391], ["O", 0.9719, 0.11, 0.8392], ["O", 0.5558, 0.3909, 0.306], ["Hf", 0.2702, 0.4898, 0.3717], ["Si", 0.2194, 0.3413, 0.852], ["O", 0.5715, 0.5822, 0.268], ["O", 0.2323, 0.4694, 0.6348], ["O", 0.0244, 0.1946, 0.4734], ["Si", 0.4471, 0.0231, 0.6742], ["O", 0.5107, 0.5658, 0.682], ["O", 0.2599, 0.9428, 0.3029], ["O", 0.1, 0.7706, 0.6569], ["O", 0.0269, 0.4931, 0.2628], ["O", 0.893, 0.0037, 0.3438], ["O", 0.2991, 0.5727, 0.7331], ["O", 0.1668, 0.0837, 0.3297], ["O", 0.328, 0.9032, 0.6983], ["H", 0.8661, 0.6213, 0.2396], ["H", 0.4897, 0.033, 0.2127], ["H", 0.7314, 0.5448, 0.2556], ["H", 0.5442, 0.6205, 0.2443], ["H", 0.6041, 0.5465, 0.8982], ["H", 0.9079, 0.7228, 0.8834], ["H", 0.7795, 0.1716, 0.8987], ["H", 0.3121, 0.894, 0.8631]]}, "definitions": "The barrier for holes is the channel's valence edge less the insulator's, and that for electrons is the insulator's conduction edge less the channel's. By our own rule, the glass's valence edge passes over one filled level for every 20 anions, which in oxides usually puts it 0.2 to 0.7 eV under the highest, and with nitrogen can put it further. Its conduction edge passes over up to as many empty levels that are spread over fewer than ten atoms.", "run_times": ["r²SCAN and HSE06 on the channel in our DFT code, 2 runs (3 to 12 atoms): 17 to 235 s each on 16 vCPUs (AMD EPYC, Intel Xeon).", "melt, quench and vibrations of the glass with PET-MAD, 6 runs (114 atoms): 2,569 to 2,647 s each on 4 vCPUs (AMD EPYC).", "r²SCAN relaxation of the glass in our DFT code, 6 runs (114 atoms): 123 to 323 s each on 16 vCPUs (AMD EPYC, Intel Xeon).", "levels of the glass in our DFT code, once with HSE06 and twice with dielectric-dependent PBE0, 6 runs (114 atoms): 223 to 369 s each on 16 vCPUs (AMD EPYC, Intel Xeon).", "melt and quench of the film with PET-MAD, 16 runs (168 atoms): 1,228 to 3,355 s each on 4 vCPUs (AMD EPYC, Intel Xeon).", "relaxation of the sheet on the film with PET-MAD and D3, 16 runs (204 atoms): 530 to 1,029 s each on 4 vCPUs (AMD EPYC, Intel Xeon).", "r²SCAN+rVV10 relaxation of the stack in our DFT code, 16 runs (204 atoms): 97 to 325 s each on 16 vCPUs (AMD EPYC, Intel Xeon)."]}